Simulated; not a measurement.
{"formula": "MgMnSe2", "space_group": "R3m", "property": "relaxed structure and formation energy", "method": {"name": "r²SCAN+rVV10", "program": "dft"}, "notes": ["A learned potential took the relaxation's first steps, and DFT finished it. No distortion of lower symmetry was looked for, except any that an order of spins or orbitals brings, so the crystal may be unstable against one.", "The hull is built from a list of measured and predicted phases of these elements, in the same method. Most of those were relaxed by a learned potential and then loosely by DFT, which in a few left the potential's cell as it was.", "In our tests the cohesive energies of 22 transition metals missed by 0.4 eV per atom on average, and a compound carries its elements' errors in proportion.", "A label such as Se1 counts that element's sites, in the structure's order.", "The formation energy is relative to hcp Mg, antiferromagnetic δ-Mn (lower in r²SCAN+rVV10 than its usual form) and trigonal Se.", "Its gap is called direct or indirect in the zone of the magnetic cell, which is twice as large as the crystal's primitive cell and folds its bands.", "Without a U, the gap in r²SCAN+rVV10 of a compound with moments on an open d shell can be several times too narrow.", "r²SCAN+rVV10 can choose the wrong magnetic order, or give one to a crystal that really has none."], "caution": "Some of these results are doubtful; see the notes after them.", "values": {"formation_energy_eV_per_atom": -1.168, "energy_above_hull_meV_per_atom": 33, "cohesive_energy_eV_per_atom": 3.84, "band_gap_eV": 2.44, "gap_is_direct": false, "least_direct_gap_eV": 2.54, "density_g_per_cm3": 3.88, "volume_Å3_per_atom": 25.39, "magnetic_order": "antiferromagnetic", "kind_of_order_is_decided_in_this_method": true, "net_moment_μB_per_formula_unit": 0.0, "dimensions_of_bonding": 3, "is_polar": true, "nearest_neighbours_Å": {"Mn–Se": 2.53, "Mg–Se": 2.55}, "neighbours": {"Mg": "4 Se (3 at 2.55 and 1 at 2.57 Å) [MgSe₄ tetrahedron]", "Mn": "4 Se (1 at 2.53 and 3 at 2.54 Å) [MnSe₄ tetrahedron]", "Se1": "3 Mn at 2.54 Å and 1 Mg at 2.57 Å", "Se2": "1 Mn at 2.53 Å and 3 Mg at 2.55 Å"}, "lowest_mixture_of_other_formulas": [{"formula": "MgSe", "space_group": "Fm-3m", "share_of_atoms": 0.5, "formation_energy_eV_per_atom": -1.473, "structure_is_from": "the Materials Project"}, {"formula": "MnSe", "space_group": "P6_3/mmc", "share_of_atoms": 0.5, "formation_energy_eV_per_atom": -0.93, "structure_is_from": "the Materials Project"}], "energy_above_that_mixture_meV_per_atom": 33}, "structure": {"cell": {"a": 4.156, "c": 20.371}, "sites": [["Mg", "3a", 0, 0, 0], ["Mn", "3a", 0, 0, 0.5], ["Se", "3a", 0, 0, 0.1263], ["Se", "3a", 0, 0, 0.6242]], "relaxed_in": "r²SCAN+rVV10", "before_relaxation": {"source": "a calculated one from the Alexandria database", "space_group": "R3m", "cell": {"a": 4.225, "c": 20.492}, "sites": [["Mg", "3a", 0, 0, 0], ["Mn", "3a", 0, 0, 0.5003], ["Se", "3a", 0, 0, 0.1269], ["Se", "3a", 0, 0, 0.6242]]}}, "notes_on_the_results": {"notes": ["Through its 4 Se, Mg shares corners with 6 Mg (Mg–Se–Mg 109°) and 6 Mn. Through its 4 Se, Mn shares corners with 6 Mg and 6 Mn (Mn–Se–Mn 110°).", "Another structure of this formula, one built by analogy with a form of MgZnSe₂, in space group Pna2_1, lies 5 meV per atom below the crystal, which counts as a tie, and has nearly the same volume.", "The relaxed crystal is itself among the listed phases, one built by analogy with a form of ZnMnSe₂.", "A non-collinear magnetic order, of which none was calculated, is likely to be lower.", "In its magnetic order, a distortion strains the crystal by up to 0.4%, which is averaged out in the structure that is given."], "on_the_method": {"known_error": "On compounds with a large volume per atom in our tests, it missed measured formation enthalpies by 0.06 eV per atom and volumes by 1.7% on average. Its competing phases and elements may have used any of our builds. Put on one zero, their energies agreed within 0.13 meV per atom in nine of ten, but about one magnetic run in fifty ended in another state."}}, "run_times": {"relaxation_and_ground_state": ["The learned potential PET-OMat, first guess at the structure, which DFT may not use (4 atoms): 9 s on 4 vCPUs (AMD EPYC).", "r²SCAN+rVV10 single point, 7 runs (spin-polarised): from 6 s (4 atoms, 108 k-points, light settings) to 14 s (8 atoms, 64 k-points, light settings) on 4 vCPUs (AMD EPYC), summing to 66 s.", "r²SCAN+rVV10 single point, 2 runs (spin-polarised): 7 s (16 atoms, 32 k-points, light settings) and 7 s (8 atoms, 192 k-points) on 16 vCPUs (AMD EPYC).", "r²SCAN+rVV10 relaxation (4 atoms, 108 k-points, spin-polarised, 5 steps): 14 s on 4 vCPUs (AMD EPYC).", "r²SCAN+rVV10 relaxation (8 atoms, 48 k-points, spin-polarised, 4 steps): 10 s on 16 vCPUs (AMD EPYC).", "r²SCAN+rVV10 single point with band energies, 3 runs (8 atoms, 192 k-points, spin-polarised): from 12 s (bands at 15 k-points) to 20 s (bands at 108 k-points) on 16 vCPUs (AMD EPYC), summing to 46 s.", "Together these used 25 vCPU-minutes."]}}